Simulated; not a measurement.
{"formula": "YbYSe3", "space_group": "Cmcm", "property": "orbital make-up of the electronic states", "method": {"name": "r²SCAN+rVV10, with Löwdin's projections of the states", "program": "our DFT code", "known_error": "In our tests on 61 crystals, our DFT code and VASP agreed within 0.05 eV on a centre and 1 point on a share nine times in ten, but another choice of orbitals often changes a share by 10 to 60% of itself, and typically moves a centre by 0.1 eV, or by 0.3 for an early metal's d and 0.7 for a metal's p."}, "notes": ["Our DFT code projects the states on free atoms' orbitals, made orthogonal by Löwdin's method, and our own script averages over energy, so counts and shares are approximate.", "A shell's centre is the mean energy of the middle 80% of its filled states, over all its element's atoms, and its marks are the means around their 10% and 90% points. Its count includes its share of the bonds, so a formally empty shell has one too.", "Energies are from the Fermi level, and states are counted down to −12 eV, or −17 for Yb 5d, Y 4d and Se 4p. A shell may have gaps between its marks, so its centre is a mean and needn't be a level. Weight in a distant band can pull a mark far out, and the centre too.", "Densities of states are of both spins, and are converged to about 5%, except beside narrow peaks and in dips. Those at the Fermi level are averaged over about 0.1 eV, so beside a steep edge they take in its tail.", "The rest of the states lies in shells that aren't named, such as most elements' outer s, or in no orbital, as between the atoms. Most metals' empty p shells aren't projected on, so their neighbours' counts and shares take in part of that weight.", "The d shells of Yb and Y are wide enough to take in part of the neighbours' states, so their weight in the filled states and at the Fermi level can be too high.", "These states are calculated without spin–orbit coupling, which would split Se 4p and Yb 4f.", "The remaining notes are on the crystal's structure and ground state.", "r²SCAN binds trivalent Yb too weakly, by about 0.6 eV for each Yb atom beyond its usual error, and divalent YbCl₂ by 0.4, in our tests against measurement. It also puts Yb's filled 4f levels too high, which narrows the gap of a compound of divalent Yb or closes it.", "r²SCAN+rVV10 can give a metal moments that are too large, or that the real one lacks, and can choose the wrong order."], "caution": "The crystal's structure or ground state is in some doubt; see the notes after the results.", "structure": {"cell": {"a": 3.933, "b": 12.991, "c": 9.837}, "sites": [["Yb", "4a", 0, 0, 0], ["Y", "4c", 0, 0.2501, 0.25], ["Se", "4c", 0, 0.9063, 0.25], ["Se", "8f", 0, 0.3531, 0.5706]], "relaxed_in": "r²SCAN+rVV10", "starting_structure": "a guess, made by putting other elements into another crystal's structure, and relaxing or resizing it with learned potentials"}, "values": {"filled_shells": {"Yb 5d": {"electrons_per_atom": 2.0, "centre_eV": null, "lower_mark_eV": null, "upper_mark_eV": -1.1}, "Yb 4f": {"electrons_per_atom": 13.4, "centre_eV": -1.37, "lower_mark_eV": -2.1, "upper_mark_eV": -0.7}, "Y 4d": {"electrons_per_atom": 1.8, "centre_eV": null, "lower_mark_eV": null, "upper_mark_eV": -0.8}, "Se 4p": {"electrons_per_atom": 4.6, "centre_eV": -2.1, "lower_mark_eV": -3.7, "upper_mark_eV": -0.6}}, "states_at_the_fermi_level_per_eV_per_atom": 0.36, "mean_states_per_eV_per_atom_in_ranges_from_the_fermi_level": {"−1.5 to 0 eV": 1.66, "−0.3 to 0 eV": 0.56, "0 to 0.3 eV": 0.55, "0 to 1.5 eV": 0.13}, "shares_at_the_fermi_level_percent": {"Yb 4f": 76, "Se 4p": 20, "Yb 5d": 1, "Y 4d": 1, "the rest": 1}, "states_at_the_fermi_level_per_eV_per_atom_of_its_element": {"Yb 5d": 0.025, "Yb 4f": 1.38, "Y 4d": 0.018, "Se 4p": 0.12}}, "ground_state": {"method": "r²SCAN+rVV10", "program": "our DFT code", "energy_above_hull_meV_per_atom": 49, "magnetic_order": "antiferromagnetic"}, "notes_on_the_results": {"notes": ["Part of Yb 5d lies far down, among the s bands, which pull its lower mark down to −12.2 eV, and can pull its centre too, which comes out at −4.55 eV, so neither is given as a value.", "Part of Y 4d lies far down, among the s bands, which pull its lower mark down to −10.4 eV, and can pull its centre too, which comes out at −2.89 eV, so neither is given as a value.", "Within 1.5 eV of the Fermi level the density of states, per eV and atom and averaged over about 0.1 eV, is highest (4.24) at the lower end of that range. Unaveraged, it is under 0.002, as in a gap or a very light band, from about +0.58 to +1.53 eV.", "The remaining notes are on the crystal's structure and ground state.", "With an open 4f shell on Yb, the crystal may really have a gap: in our tests r²SCAN left none in NaYbS₂, to which HSE06 gave 2.2 eV.", "Spin–orbit coupling takes the ground state's density of states at the Fermi level from 0.36 to 0.49 per eV per atom."]}, "run_times": {"this_property": ["Our DFT code, r²SCAN+rVV10 single point with density of states (20 atoms, 120 k-points, 630-point k-mesh for the density of states, spin-polarised): 13 min on 16 vCPUs (AMD EPYC)."]}}